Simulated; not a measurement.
{"formula": "Mg2Co", "space_group": "I4/mcm", "property": "orbital make-up of the electronic states", "method": {"name": "r²SCAN, with Löwdin's projections of the states", "program": "our DFT code", "known_error": "In our tests on 61 crystals, our DFT code and VASP agreed within 0.05 eV on a centre and 1 point on a share nine times in ten, but another choice of orbitals often changes a share by 10 to 60% of itself, and typically moves a centre by 0.1 eV, or by 0.3 for an early metal's d and 0.7 for a metal's p."}, "notes": ["Our DFT code projects the states on free atoms' orbitals, made orthogonal by Löwdin's method, and our own script averages over energy, so counts and shares are approximate.", "A shell's centre is the mean energy of the middle 80% of its filled states, over all its element's atoms, and its marks are the means around their 10% and 90% points. Its count includes its share of the bonds, so a formally empty shell has one too.", "Energies are from the Fermi level, and states are counted down to −12 eV. A shell may have gaps between its marks, so its centre is a mean and needn't be a level. Weight in a distant band can pull a mark far out, and the centre too.", "Densities of states are of both spins, and are converged to about 5%, except beside narrow peaks and in dips. Those at the Fermi level are averaged over about 0.1 eV, so beside a steep edge they take in its tail.", "The remaining notes are on the crystal's structure and ground state.", "r²SCAN puts the magnetic metals Cr, Fe and Co too low in energy beside many of their compounds, so one that has been made can seem unstable, most of all where that element is among its competing phases.", "r²SCAN can give a metal moments that are too large, or that the real one lacks, and can choose the wrong order."], "caution": "Some of these results are doubtful; see the notes after them.", "structure": {"cell": {"a": 6.457, "c": 4.957}, "sites": [["Mg", "8h", 0.1713, 0.6713, 0], ["Co", "4a", 0, 0, 0.25]], "relaxed_in": "r²SCAN", "starting_structure": "a calculated one from the Alexandria database"}, "values": {"filled_shells": {"Co 3d": {"electrons_per_atom": 8.1, "centre_eV": -1.78, "lower_mark_eV": -3.2, "upper_mark_eV": -0.6}}, "states_at_the_fermi_level_per_eV_per_atom": 0.4, "mean_states_per_eV_per_atom_in_ranges_from_the_fermi_level": {"−1.5 to 0 eV": 0.94, "−0.3 to 0 eV": 0.56, "0 to 0.3 eV": 0.29, "0 to 1.5 eV": 0.52}, "shares_at_the_fermi_level_percent": {"Co 3d": 48, "the rest": 52}, "states_at_the_fermi_level_per_eV_per_atom_of_its_element": {"Co 3d": 0.59}}, "ground_state": {"method": "r²SCAN", "program": "our DFT code", "energy_above_hull_meV_per_atom": 104, "magnetic_order": "ferromagnetic"}, "notes_on_the_results": {"notes": ["Within 1.5 eV of the Fermi level the density of states, per eV and atom and averaged over about 0.1 eV, is highest (1.33) at −0.75 eV. Within 1.5 eV of the Fermi level it is lowest (0.27) at +0.20 eV.", "The rest of the states lies in shells that aren't named, such as most elements' outer s, or in no orbital, as between the atoms. At the Fermi level it is so large that the named shells are a poor description. Most metals' empty p shells aren't projected on, so their neighbours' counts and shares take in part of that weight.", "The remaining notes are on the crystal's structure and ground state.", "Another structure of this formula, one built by analogy with a form of Mg₂Ni, in space group P6_222, lies 17 meV per atom below the crystal."]}, "run_times": {"this_property": ["Our DFT code, r²SCAN single point with density of states (6 atoms, 9×9×9 k-mesh, 17×17×17 k-mesh for the density of states, spin-polarised): 35 s on 16 vCPUs (Intel Xeon)."]}}